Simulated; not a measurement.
{"property": "migration barrier of a dopant or an impurity", "host": "SnO", "host_structure": "tetragonal", "guest": "La", "defect": "interstitial La", "charge": 3, "unpaired_electrons": 0, "choice_of_charge": "Only this charge was tried. It needn't be the stable one at a given Fermi level.", "definition": "The highest point of the lowest path that was found on which the guest can travel without end in at least one direction, counted from the defect's lowest form (a form is a relaxed local minimum), at a fixed charge and spin. As for diffusion in equilibrium, the path needn't pass through that form, though a guest that starts there has to get out of it first. The guest may take a host atom's site while that atom stays beside it (within 3.3 Å for the lowest form, unless the path has a lower one, and about 4.7 Å on the way, or 0.3 Å more in the larger cell). It leaves out the energy to form the defect, and any trapping at others.", "method": "Plane-wave PAW DFT in our DFT code, on the host's r²SCAN lattice, with the supercell fixed and all atoms free. Forms were relaxed from many starts and joined by climbing-image elastic bands, in r²SCAN at 420 eV, in 64 sites with one mean-value k-point. The search then went on from its low forms and hops in 216 sites with one mean-value k-point. In all it took 270 relaxations and 248 bands in r²SCAN. r²SCAN's barrier is from single points on the deciding structures, at 520 eV with 2×2×2 k-points. HSE06's adds to each of those the change from r²SCAN to HSE06 in the 64-site cell, where both relaxed the forms and the bands. HSE06 had no search of its own. The barrier has no spin polarisation. Single points at 420 eV, with the searches' k-points, then tested the lowest form and the highest saddle against r²SCAN's triplet and, if that lay under 2.5 eV above, against a start with opposite spins. Warnings about magnetism can come from those. A charged cell has a uniform background, and no correction, which would nearly cancel in a barrier. There is no zero-point, thermal, spin–orbit or added dispersion term.", "known_errors": "Against measured barriers of interstitials, r²SCAN missed 13 in covalent semiconductors, mostly silicon, by 0.11 eV on average (at worst 0.75 too low); 5 of H, Li and He in TiO₂, SnO₂ and In₂O₃ by 0.42 eV on average (at worst 1.15 too low); and 10 loosely measured ones, most in nitrides, by 0.43 eV on average (at worst 1.15 too low). HSE06 did about as well. None was of a halogen or in HfO₂, ZrO₂ or Al₂O₃, and a measured barrier can include trapping or be along a harder direction. The search can miss a lower form or path. A second one, with other random starts and twice the effort, moved 3 of 97 barriers by over 0.1 eV. VASP, on the same structures, came within 0.02 eV of 18 r²SCAN barriers of closed-shell defects in hosts with a gap, on average, and 0.11 at worst.", "doubts": ["Some of these results are doubtful; see the notes after them."], "migration_barrier_eV": {"r2SCAN": 1.5, "HSE06": 1.54}, "r2SCAN_barrier_is_for_travel": "within the (0 0 1) plane", "directions": {"about": "These are r²SCAN's as relaxed, and those by extent count from form A. Directions and planes are in the conventional cell, and stand for their equivalents, which together may span more dimensions than one path does. All but the lowest had a lighter search, and so are upper bounds.", "r2SCAN_barriers_by_extent_of_travel_eV": {"within the (0 0 1) plane": 1.5}}, "path": {"about": "Structures and energies here are r²SCAN's as relaxed, before the final single points, and energies count from form A. A letter stands for all of a form's copies by symmetry, and a hop may be taken either way. Up to five of the lowest forms are listed, with those on the path. Other atoms than those named may lie well off their sites.", "forms": {"A": {"r2SCAN_energy_eV": 0.0, "is": "La on a site of Sn, with a displaced Sn atom 3.3 Å from it. Nearest to the guest are 4 O at 2.31 to 2.38 Å."}, "B": {"r2SCAN_energy_eV": 0.15, "is": "La 0.4 Å from a site of Sn, with a displaced Sn atom 3.1 Å from it. Nearest to the guest are 4 O at 2.29 to 2.35 Å."}, "C": {"r2SCAN_energy_eV": 0.22, "is": "La on a site of Sn, with a displaced Sn atom 4.2 Å from it. Nearest to the guest are 4 O at 2.31 to 2.36 Å."}, "D": {"r2SCAN_energy_eV": 0.25, "is": "La on a site of Sn, with a displaced Sn atom 3.1 Å from it. Nearest to the guest are 4 O at 2.30 to 2.34 Å."}, "E": {"r2SCAN_energy_eV": 0.3, "is": "La on a site of Sn, with a displaced Sn atom 3.2 Å from it. Nearest to the guest are 4 O at 2.32 to 2.34 Å."}, "F": {"r2SCAN_energy_eV": 0.38, "is": "La on a site of Sn, with a displaced Sn atom 3.2 Å from it. Nearest to the guest are 4 O at 2.31 to 2.33 Å."}, "G": {"r2SCAN_energy_eV": 0.56, "is": "La 0.6 Å from a site of Sn, with a displaced Sn atom 3.1 Å from it. Nearest to the guest are 4 O at 2.26 to 2.44 Å."}, "H": {"r2SCAN_energy_eV": 0.59, "is": "La between the sites. Nearest to the guest are 4 O at 2.24 to 2.45 Å."}, "I": {"r2SCAN_energy_eV": 0.64, "is": "La between the sites. Nearest to the guest are 4 O at 2.27 to 2.35 Å."}, "J": {"r2SCAN_energy_eV": 1.27, "is": "La 1.0 Å from a site of Sn, with a displaced Sn atom 3.0 Å from it. Nearest to the guest are 4 O at 2.26 to 2.48 Å."}}, "hops": [{"hop": 1, "between": ["C", "A"], "largest_moves": "Sn by 1.7 Å and Sn by 1.0 Å", "r2SCAN_energies_along_it_eV": [0.23, 0.33, 0.46, 0.46, 0.37, 0.1, 0.0]}, {"hop": 2, "between": ["C", "B"], "largest_moves": "Sn by 1.7 Å, Sn by 1.2 Å and La by 0.5 Å", "r2SCAN_energies_along_it_eV": [0.22, 0.25, 0.25, 0.39, 0.59, 0.35, 0.21, 0.16]}, {"hop": 3, "between": ["G", "B"], "largest_moves": "Sn by 1.5 Å and Sn by 1.1 Å", "r2SCAN_energies_along_it_eV": [0.56, 0.81, 0.72, 0.32, 0.19, 0.16]}, {"hop": 4, "between": ["G", "J"], "largest_moves": "O by 1.7 Å, O by 1.5 Å and La by 0.6 Å", "r2SCAN_energies_along_it_eV": [0.56, 0.59, 0.75, 1.04, 1.31, 1.41, 1.32, 1.27]}, {"hop": 5, "between": ["J", "H"], "largest_moves": "Sn by 1.8 Å, La by 1.7 Å and O by 1.6 Å", "r2SCAN_energies_along_it_eV": [1.27, 1.42, 1.45, 1.43, 1.5, 1.2, 0.67, 0.59], "is_the_highest": true}, {"hop": 6, "between": ["I", "H"], "largest_moves": "O by 0.7 Å and Sn by 0.6 Å", "r2SCAN_energies_along_it_eV": [0.64, 0.66, 0.67, 0.61, 0.59]}], "a_sequence_of_hops_that_repeats": [1, 2, 3, 4, 5, 6, 6, 5, 4, 3, 2, 1], "at_the_highest_saddle": "Nearest to the guest are 1 O at 2.13 Å and 2 O at 2.42 to 2.47 Å."}, "r2SCAN_as_relaxed_by_sites_in_the_supercell_eV": {"64": 1.34, "216": 1.5, "64, for the larger cell's form and saddle": 1.38}, "structures": {"about": "The cells are the host's r²SCAN ones. The atoms are those within 4.5 Å of the guest, in Å from it, as r²SCAN relaxed them. The saddle needn't lie beside the lowest form.", "space_group": "P4/nmm (129)", "conventional_cell_ang": [[3.808, 0.0, 0.0], [0.0, 3.808, 0.0], [0.0, 0.0, 4.94]], "supercell_ang": [[-11.423, 11.423, 0.0], [-11.423, -11.423, 0.0], [11.423, 0.0, 14.819]], "lowest_form": ["La 0.00 0.00 0.00", "O 0.05 -1.97 -1.21", "O -1.97 0.05 -1.21", "O 2.01 0.01 -1.27", "O 0.01 2.01 -1.27", "Sn 2.15 2.15 1.18", "Sn -1.94 -1.94 -2.25", "Sn -1.92 2.03 -2.31", "Sn 2.03 -1.92 -2.31", "Sn 1.91 1.91 -2.52", "Sn -3.74 0.10 0.09", "Sn 0.10 -3.74 0.09", "Sn -1.66 -1.66 2.97", "Sn 3.91 0.13 -0.18", "Sn 0.14 3.91 -0.18", "Sn 2.04 -1.63 3.05", "Sn -1.63 2.04 3.05", "O -3.78 -1.88 -0.98", "O -1.88 -3.78 -0.98", "O -3.68 2.07 -1.00", "O 2.07 -3.68 -1.00", "O 3.97 -1.78 -1.10", "O -1.78 3.97 -1.09"], "highest_saddle": ["La 0.00 0.00 0.00", "O -0.53 0.06 2.06", "O 0.86 -2.26 0.17", "O 2.34 -0.09 0.80", "O 1.19 2.15 1.26", "Sn -0.83 -2.74 -1.10", "Sn 1.39 0.59 2.73", "Sn -1.18 2.82 -0.75", "O -2.68 -1.48 1.00", "O -2.53 2.00 0.65", "Sn 1.06 0.12 -3.22", "Sn 2.82 2.11 -0.16", "Sn -2.74 0.29 2.21", "Sn 3.02 -1.82 -0.32", "Sn -2.60 0.16 -3.02", "O -1.16 -3.89 0.57", "Sn 0.96 -3.63 1.82", "O -0.84 4.21 0.74", "O -0.79 0.16 -4.34"]}, "notes_on_the_results": {"doubts": ["In r²SCAN a form with the displaced host atom further from the guest, or the host further rearranged, lies up to 0.3 eV below the lowest compact form. It isn't the zero here, so the barrier may be too low by that much, or the defect may break up before it travels."]}, "warnings_in_any_run_including_those_set_aside": {"cutoff_below_recommended": "The cutoff of 420 eV is below the recommended 500 eV.", "barrier_in_doubt": "The path is highest at an end point, so it has no barrier, to the accuracy of force_tolerance.", "neb_end_point": "The last end point is at least 0.008 eV higher than another geometry on the same side of the energy maximum, so the barrier from this end point is underestimated.", "lost_moment": "An atom or the cell lost its initial magnetic moment."}, "run_times": ["a first look at one charge, with several r²SCAN relaxations side by side, in our DFT code (65 atoms): 290 s on 16 vCPUs (AMD EPYC).", "a stretch of the search, which is many r²SCAN relaxations and elastic bands, in our DFT code, 15 runs (65 to 217 atoms): 367 to 7,601 s each on 16 vCPUs (AMD EPYC).", "r²SCAN single point, in our DFT code, 2 runs (65 atoms): 17 to 19 s each on 16 vCPUs (AMD EPYC).", "r²SCAN single point, at the higher cutoff and on the finer mesh, in our DFT code, 7 runs (217 atoms): 250 to 440 s each on 16 vCPUs (AMD EPYC).", "relaxations in r²SCAN and then in HSE06, in our DFT code, 2 runs (65 atoms): 68 to 93 s each on 16 vCPUs (AMD EPYC).", "elastic bands in r²SCAN and then in HSE06, with their ends' relaxations, in our DFT code, 5 runs (65 atoms): 380 to 814 s each on 16 vCPUs (AMD EPYC).", "HSE06 single point, in our DFT code (65 atoms): 74 s on 16 vCPUs (Intel Xeon).", "r²SCAN single points that test a closed shell against spin-polarised states, in our DFT code (217 atoms): 593 s on 16 vCPUs (AMD EPYC).", "r²SCAN and HSE06 single points that test a closed shell against spin-polarised states, in our DFT code, 2 runs (65 atoms): 316 to 571 s each on 16 vCPUs (AMD EPYC, Intel Xeon)."]}